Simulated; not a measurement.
{"formula": "C18H12N2O4", "space_group": "P-1", "property": "refractive index and optical absorption", "method": {"name": "r²SCAN+rVV10 by independent particles, moved to HSE06's gap, without excitons, local fields, phonons or spin–orbit coupling", "program": "dft", "known_error": "In our tests on three crystals of molecules or rare-gas atoms the refractive index was 6 to 9% too high, partly because their relaxed cells are denser than the measured ones."}, "notes": ["Local fields, which are strong in a molecule or a molecular ion, would lower the index most along its bonds, and can halve the birefringence, though they hardly changed a carbonate's.", "The onsets rest on HSE06's gap, which is too narrow in such crystals, and leave out excitons, which lower a real edge and so take back much of that error, or reverse it. In our two tests, that gap lay 0.3 and 0.4 eV above the measured edge of absorption.", "Coordinates of k are in the reciprocal axes of the conventional cell.", "The remaining notes are on the crystal's structure and ground state.", "In a crystal of molecules, the gap in r²SCAN+rVV10 was typically 35 to 45% narrower than by G₀W₀ in our tests."], "structure": {"cell": {"a": 5.629, "b": 6.945, "c": 10.095, "alpha": 105.07, "beta": 105.59, "gamma": 94.86}, "sites": [["C", "2i", 0.0179, 0.2796, 0.0856], ["C", "2i", 0.0586, 0.3378, 0.2417], ["C", "2i", 0.081, 0.8314, 0.2111], ["C", "2i", 0.1549, 0.2692, 0.8784], ["C", "2i", 0.206, 0.324, 0.0267], ["C", "2i", 0.2187, 0.8212, 1.004], ["C", "2i", 0.2677, 0.878, 0.1521], ["C", "2i", 0.3119, 0.284, 0.5235], ["C", "2i", 0.3598, 0.4555, 0.47], ["H", "2i", 0.1177, 0.875, 0.3268], ["H", "2i", 0.2485, 0.5691, 0.505], ["H", "2i", 0.2983, 0.3043, 0.8312], ["H", "2i", 0.3604, 0.8547, 0.9552], ["H", "2i", 0.3892, 0.402, 0.0969], ["H", "2i", 0.4504, 0.9583, 0.2221], ["O", "2i", 0.1015, 0.6623, 0.6988], ["O", "2i", 0.3068, 0.3935, 0.3177], ["N", "2i", 0.2825, 0.1472, 0.5654]], "relaxed_in": "r²SCAN+rVV10", "starting_structure": "a measured one from the Crystallography Open Database"}, "values": {"refractive_index_at_long_wavelengths": 1.76, "electronic_permittivity": 3.08, "refractive_index_at_589_nm": 1.8, "refractive_index_at_589_nm_by_polarisation": {"at 25° from b": 1.58, "at 38° from a": 1.85, "at 7° from c": 1.95}, "birefringence_at_long_wavelengths": 0.33, "birefringence_at_589_nm": 0.375, "abbe_number": 23, "onset_of_direct_absorption_at_1_per_μm_eV": 4.48, "onset_above_band_gap_eV": 0.24, "onset_of_direct_absorption_at_10_per_μm_eV": 4.65, "direct_absorption_at_589_nm_per_μm": 0, "efficiency_of_an_ideal_solar_cell_0.5_μm_thick_by_direct_absorption_percent": 0.0}, "ground_state": {"method": "r²SCAN+rVV10", "program": "dft", "energy_above_hull_meV_per_atom": 294, "magnetic_order": "none"}, "notes_on_the_results": {"notes": ["Every transition is moved up by 0.75 eV, which makes the least direct gap 4.24 eV, as in HSE06. That is also its band gap.", "The transition across r²SCAN+rVV10's least direct gap, at the zone-boundary point k = (0.5, 0, −0.5), is forbidden or nearly so: its Kane energy 2|p|²/m is under 0.01 eV. The first transition at that point whose mean Kane energy is 1 eV or more lies 0.80 eV higher.", "Some polarisation reaches 1 per μm at 4.33 eV, and at 4.68 eV all of them do, a spread of 0.35 eV. The first polarisation lies nearly perpendicular to the ab plane and the last at 27° from b, 89° apart.", "Up to 11 eV, the mean ε₂, smoothed by 0.1 eV, has 5 peaks, of which the lowest in energy and the most prominent are 6.4 at 5.1 eV, 3.5 at 6.1 eV, 4.0 at 6.5 eV and 2.3 at 8.7 eV.", "The remaining notes are on the crystal's structure and ground state.", "Its volume ends 8% smaller than in the measured structure from which it began. The calculation leaves out thermal and zero-point expansion."]}, "run_times": {"this_property": ["HSE06 single point with band energies (36 atoms, 20 k-points, bands at 7 k-points): 20 s on 16 vCPUs (Intel Xeon).", "r²SCAN+rVV10 single point with independent-particle optics (36 atoms, 56 k-points, 147 bands, k·p interpolation between the k-points): 25 s on 16 vCPUs (AMD EPYC).", "r²SCAN+rVV10 single point with independent-particle optics (36 atoms, 56 k-points, 1 k-point for the optics, 51 empty bands): 17 s on 16 vCPUs (AMD EPYC).", "Together these used 17 vCPU-minutes."]}}